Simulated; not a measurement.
{"formula": "LiCu3TiS4", "space_group": "P-43m", "property": "each d shell's own U and V, and the gap and moments with them", "method": {"name": "linear response for U and V, starting from the crystal as relaxed in r²SCAN", "program": "dft", "settings": {"element": "Ti"}, "run_in": "PBEsol+U+V", "as_run": ["The DFT code calculated U and V by linear response in PBEsol, without spin and with no atom moved, and repeated that until they were self-consistent."], "by_quantity": ["band gap: PBEsol with its own U and V"], "in_general": "U, the repulsion within a d shell, and V, that with the ligands' p shells, come from their occupations' response to shifted levels, self-consistently in PBEsol, on the ground state's structure and magnetic order. A U belongs to its functional and orbitals, here the 2+ ions'. Gaps missed measured ones by 0.7 eV on average. A 3d oxide's valence top can be falsely O p, as in LiCoO₂. The DFT code calculates the states, their responses and each U and V. Our own scripts take means, gaps and orbitals' shares from its outputs, and the middle of any V that it gives only as a range.", "caveats": ["U and V are calculated, but the orbitals on which they act were chosen here partly for giving gaps nearer to some measured ones, perhaps including this crystal's."]}, "notes": ["The DFT code calculated U and V by linear response in PBEsol, without spin and with no atom moved, and repeated that until they were self-consistent.", "The d shell is full on Cu, which gets no U, since a full shell barely responds."], "values": {"mean_U_by_linear_response_in_eV": 4.74, "mean_V_to_the_ligands_by_linear_response_in_eV": 0.29, "band_gap_by_PBEsol+U+V_in_eV": 1.8, "largest_moment_of_an_atom_by_PBEsol+U+V_in_μB": 0, "d_share_of_the_valence-band_top_by_PBEsol+U+V_in_%": 57}, "structure": {"cell": {"a": 5.475}, "sites": [["Li", "1a", 0, 0, 0], ["Cu", "3c", 0, 0.5, 0.5], ["Ti", "1b", 0.5, 0.5, 0.5], ["S", "4e", 0.2603, 0.2603, 0.2603]], "relaxed_in": "r²SCAN", "starting_structure": "a calculated one, made by putting other elements into a structure from the Materials Project or the Crystallography Open Database and relaxing it with the learned potential PET-OMat"}, "notes_on_the_results": {"notes": ["U: Ti 4.74 eV. V: Ti–S 0.29 eV at 2.27 Å.", "Raising the d levels of one Ti atom drives electrons out of its shell at 0.737 per eV with the potential held, and at 0.165 once the other electrons have responded. U is roughly the difference of those two rates' reciprocals.", "Occupations of the natural d orbitals, out of 1: Ti, 2.54 electrons, 0.28 × 3, 0.22 × 2 of each spin.", "Band gap: U and V give 1.80 eV, the same U alone gives 1.73 eV, and plain PBEsol gives 1.53 eV.", "Within 0.3 eV of the k-mesh's band edges, the valence band is 52% Cu d, 39% S p and 6% Ti d, and the conduction band 55% Ti d, 16% S p, 6% Cu d and 24% other orbitals. Here d is counted on the 2+ ions' orbitals, and the other orbitals are all the rest, such as s bands and the other cations' empty shells."]}, "run_times": {"this_calculation": ["PBEsol+U+V self-consistent Hubbard parameters by DFPT with ground states and bands (9 atoms, 3×3×3 k-mesh, 4-point q-mesh): 2.3 min on 4 vCPUs (AMD EPYC)."]}}